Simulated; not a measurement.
{"formula": "SnGeO4", "space_group": "I4_1md", "property": "point defect", "of": {"defect": "Ge on Sn's site"}, "method": {"name": "r²SCAN supercell at one k-point, searched from several starting structures in PBEsol, corrected for its size, and set against HSE06's band edges", "program": "VASP 6.6.1, with our DFT code for the band edges and the permittivity, and pydefect 0.10.1 for the correction", "known_error": "This sort of defect wasn't checked systematically, but donors' levels deeper than 0.1 eV were 0.4 eV from measured ones on average, and anion vacancies' 0.6 eV, and localised holes were up to 0.8 eV too deep; formation energies were 0.5 eV off for Schottky and Frenkel pairs, nearly all in halides, and a like calculation of neutral oxygen vacancies was 0.8 eV off."}, "notes": ["Charges from +2 to −2 were calculated, in a supercell of 96 atoms whose images lie 11.0 Å apart. There, at one mean-value k-point, away from Γ, VASP relaxed 16 defect structures with PBEsol, and then, with r²SCAN, the best at each charge that the defect held. A relaxation stops, often at its first step in the second functional, once it is predicted to gain under 4 meV more in the first or 8 meV in the second, and that gain is counted. One that runs out of steps may have up to 50 meV left. The size correction (after Kumagai and Oba) uses a static permittivity of 10.1 to 17.8 by axis.", "An electron that might trap itself beside it wasn't sought. Only the nearest neighbours are listed, so longer bonds may be left out. HSE06 often makes so wide a gap too narrow, by a few tenths of an eV or, in the widest, by over 2 eV, so levels may lie further from one edge or both than is given, and one just inside the true gap may be missed. The edges' error also passes into the formation energies of charged states, and of those with a shallow or localised carrier.", "The remaining notes are on the crystal's structure and ground state.", "The gap of an oxide of Zn, Cd, In or tetravalent Sn in r²SCAN is often half the real one."], "caution": "Some of these results are doubtful; see the notes after them.", "values": {"host_band_gap_eV": 3.06, "stable_charges": [1, 0], "transition_levels": [{"charges": "+1/0", "above_valence_band_eV": 0.38, "below_conduction_band_eV": 2.68, "kind": "hole localised at the defect"}], "formation_energy_with_fermi_level_at_valence_band_top_eV": {"+2": 0.45, "+1": -0.45, "0": -0.07}, "formation_energy_with_fermi_level_in_mid_gap_eV": -0.07, "growth_for_these_energies": {"favours_the_defect": "most", "chemical_potentials_from_elements_at_0_K_eV": {"Ge": -3.25, "Sn": -3.41}, "in_equilibrium_with": ["the phases into which the crystal would decompose, in its place", "solid GeO₂ from the Materials Project", "solid SnO₂ from the Materials Project"]}, "unpaired_electrons": {"+1": 1, "0": 0}, "capture_of_a_carrier": {"charge_before": 1, "captures": "electron", "zero_phonon_line_eV": 2.68, "relaxation_energy_eV": 1.01, "mean_phonon_energy_meV": 59, "huang_rhys_factor": 17.0, "classical_barrier_to_nonradiative_capture_eV": 0.69, "emission_peak_if_radiative_eV": 1.67, "emission_width_at_300_K_eV": 0.64}}, "structure": {"cell": {"a": 6.506, "c": 6.074}, "sites": [["Sn", "4a", 0, 0, 0], ["Ge", "4a", 0, 0, 0.497], ["O", "8b", 0, 0.1902, 0.2671], ["O", "8b", 0, 0.1944, 0.7327]], "relaxed_in": "r²SCAN", "starting_structure": "a calculated one from the Alexandria database"}, "ground_state": {"method": "r²SCAN", "program": "our DFT code", "energy_above_hull_meV_per_atom": 50, "magnetic_order": "none"}, "notes_on_the_results": {"notes": ["Aligned by the mean electrostatic potential, HSE06's valence-band top lies 0.91 eV below r²SCAN's, and its conduction-band bottom 0.25 eV above r²SCAN's, whose gap is 1.90 eV with the supercell's settings. These values leave out spin–orbit coupling, which hardly changes the ground state's gap. Unless it is said below, a deep level stays put while those edges move, so its depth changes by that edge's shift.", "At the level (+1/0) the hole is localised on a single O (one with 2 Ge and 1 Sn neighbours). Its energy is taken from the orbital that it empties, in the distorted cell with that orbital filled, since r²SCAN would spread it out, and moves with the valence-band top from r²SCAN to HSE06.", "At a charge of 0, it has 6 O at 1.91 to 1.95 Å, where Sn had 6 O at 2.02 to 2.06 Å. At a charge of +1 the defect has the localised hole. 72% of its orbital is on one O. The O's 2 bonds to Ge, of 1.91 Å, lengthen by 0.11 Å, and its bond to Sn, of 2.06 Å, lengthens by 0.11 Å.", "These energies put the crystal 50 meV per atom above its competing phases of other formulas, so it is taken as level with them, which narrows the chemical potentials' range or fixes them.", "At a charge of +1 the defect can capture an electron from the conduction-band bottom, which frees 2.68 eV. The atoms then move, by 1.9 amu^½ Å in mass-weighted distance, and give 1.01 eV to phonons, so the emission peaks at 1.67 eV. Of that relaxation, 0.32 eV is the correction for the cell's size, mostly for the ions' polarisation beyond it. The motion and its forces are only those within the cell. By the forces that set off that motion, the phonons' mean energy is 59 meV, and so the Huang–Rhys factor is 17. That makes the band 0.58 eV wide at half its height in the cold, and 0.64 eV at 300 K. The two states' parabolas cross 0.69 eV up, which is the classical barrier to capture without light. Any error in HSE06's gap passes into these energies. Stiff modes rule the phonons' mean energy, so the Huang–Rhys factor is a lower bound. In our tests in GaN, this method's emission peaks were 0.15 to 0.9 eV too low.", "O₂ is taken as no richer than at 1000 K and 1 bar, and all else is at 0 K. With the Fermi level less than 0.45 eV above the valence-band top its energy is below zero, so it would form until it had pushed the Fermi level back. When neutral it costs about nothing, so it mixes freely with the host."]}, "run_times": {"this_property": ["Our DFT code, r²SCAN single point (12 atoms, 4×4×4 k-mesh): 8 s on 4 vCPUs (AMD EPYC).", "Our DFT code, HSE06 single point (12 atoms, 4×4×4 k-mesh): 16 s on 16 vCPUs (AMD EPYC).", "Our DFT code, r²SCAN single point with band energies (12 atoms, 192 k-points, bands at 4 k-points): 11 s on 4 vCPUs (AMD EPYC).", "Our DFT code, r²SCAN DFPT Γ-point phonons, permittivity and Born charges with their ground state (12 atoms, 5×5×5 k-mesh, further k-points of its own for the field's response): 35 s on 16 vCPUs (AMD EPYC).", "pydefect, finite-size charge corrections, 19 runs: 2 to 4 s each on 4 vCPUs (Intel Xeon), summing to 42 s.", "Its runs, timed or not, include those on the perfect crystal, and any on an element, but not those behind its hull of competing phases."]}}